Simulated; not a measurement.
{"formula": "TiZnSn", "space_group": "Amm2", "property": "electric field gradients and quadrupole couplings", "method": {"name": "r²SCAN", "program": "dft", "known_error": "In our tests on 74 crystals, 83 quadrupole couplings of various elements lay typically 10% from the measured ones, and within 25% four times in five, though small ones can be far off."}, "notes": ["The gradients are for atoms at rest. Vzz is the tensor's principal value of largest size. A coupling is the size of eQVzz/h, for the isotope's tabulated quadrupole moment Q (Stone, IAEA, INDC(NDS)-0833, 2021). A site's number counts its element's sites in the structure's order.", "Spin–orbit coupling is left out, which can move the gradients at and beside Sn. In our tests it moved some heavy elements' by next to nothing, and Bi's in Bi₂Se₃ by over half."], "caution": "Some of these results are doubtful; see the notes after them.", "values": {"sites": {"Ti1": {"Vzz_1e21_V_per_m2": 1.48, "asymmetry": 0.31, "isotope": "49Ti", "quadrupole_coupling_size_MHz": 8.84, "highest_NQR_line_MHz": 1.88}, "Ti2": {"Vzz_1e21_V_per_m2": -1.72, "asymmetry": 0.62, "isotope": "49Ti", "quadrupole_coupling_size_MHz": 10.3, "highest_NQR_line_MHz": 2.11}, "Zn1": {"Vzz_1e21_V_per_m2": 4.44, "asymmetry": 0.19, "Vzz_axis": "along b", "isotope": "67Zn", "quadrupole_coupling_size_MHz": 13.1, "highest_NQR_line_MHz": 3.9}, "Zn2": {"Vzz_1e21_V_per_m2": 3.87, "asymmetry": 0.55, "Vzz_axis": "along c", "isotope": "67Zn", "quadrupole_coupling_size_MHz": 11.4, "highest_NQR_line_MHz": 3.26}, "Sn1": {"Vzz_1e21_V_per_m2": 21.0, "asymmetry": 0.21}, "Sn2": {"Vzz_1e21_V_per_m2": 14.3, "asymmetry": 0.82}}}, "structure": {"cell": {"a": 4.182, "b": 3.987, "c": 12.724}, "sites": [["Ti", "2a", 0, 0, 0], ["Ti", "2a", 0, 0, 0.31], ["Zn", "2b", 0.5, 0, 0.1499], ["Zn", "2b", 0.5, 0, 0.4907], ["Sn", "2a", 0, 0, 0.6496], ["Sn", "2b", 0.5, 0, 0.8438]], "relaxed_in": "r²SCAN", "starting_structure": "a calculated one from the Alexandria database"}, "ground_state": {"method": "r²SCAN", "program": "dft", "energy_above_hull_meV_per_atom": 62, "magnetic_order": "none"}, "notes_on_the_results": {"notes": ["At Ti1, Ti2, Sn1 and Sn2, a coarser mesh of k-points may change the gradient by up to a quarter, or by 0.04 × 10²¹ V/m² where it is small.", "Where the asymmetry is near 1, Vzz's sign and axis say little."]}, "run_times": {"this_property": ["r²SCAN single point with electric field gradients (6 atoms, 3,900 k-points): 52 s on 16 vCPUs (Intel Xeon).", "r²SCAN single point with electric field gradients (6 atoms, 1,728 k-points): 58 s on 4 vCPUs (Intel Xeon).", "Together these used 18 vCPU-minutes."]}}